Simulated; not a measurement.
{"formula": "WNi4Cu", "space_group": "C2/m", "property": "orbital make-up of the electronic states", "method": {"name": "r²SCAN, with Löwdin's projections of the states", "program": "our DFT code", "known_error": "In our tests on 61 crystals, our DFT code and VASP agreed within 0.05 eV on a centre and 1 point on a share nine times in ten, but another choice of orbitals often changes a share by 10 to 60% of itself, and typically moves a centre by 0.1 eV, or by 0.3 for an early metal's d and 0.7 for a metal's p."}, "notes": ["Our DFT code projects the states on free atoms' orbitals, made orthogonal by Löwdin's method, and our own script averages over energy, so counts and shares are approximate.", "A shell's centre is the mean energy of the middle 80% of its filled states, over all its element's atoms, and its marks are the means around their 10% and 90% points. Its count includes its share of the bonds, so a formally empty shell has one too.", "Energies are from the Fermi level, and states are counted down to −12 eV, or −17 for W 5d. A shell may have gaps between its marks, so its centre is a mean and needn't be a level. Weight in a distant band can pull a mark far out, and the centre too.", "Densities of states are of both spins, and are converged to about 5%, except beside narrow peaks and in dips. Those at the Fermi level are averaged over about 0.1 eV, so beside a steep edge they take in its tail.", "The rest of the states lies in shells that aren't named, such as most elements' outer s, or in no orbital, as between the atoms. Most metals' empty p shells aren't projected on, so their neighbours' counts and shares take in part of that weight.", "These states are calculated without spin–orbit coupling, which would split W 5d."], "caution": "The crystal's structure or ground state is in some doubt; see the notes after the results.", "structure": {"cell": {"a": 4.361, "b": 7.57, "c": 4.362, "beta": 107.89}, "sites": [["W", "2a", 0, 0, 0], ["Ni", "4g", 0, 0.3341, 0], ["Ni", "4h", 0, 0.1668, 0.5], ["Cu", "2d", 0, 0.5, 0.5]], "relaxed_in": "r²SCAN", "starting_structure": "a calculated one from the Alexandria database"}, "values": {"filled_shells": {"W 5d": {"electrons_per_atom": 5.1, "centre_eV": -3.4, "lower_mark_eV": -5.4, "upper_mark_eV": -0.7}, "Ni 3d": {"electrons_per_atom": 8.8, "centre_eV": -2.02, "lower_mark_eV": -4.1, "upper_mark_eV": -0.6}, "Cu 3d": {"electrons_per_atom": 9.7, "centre_eV": -3.26, "lower_mark_eV": -4.7, "upper_mark_eV": -1.5}}, "states_at_the_fermi_level_per_eV_per_atom": 0.84, "mean_states_per_eV_per_atom_in_ranges_from_the_fermi_level": {"−1.5 to 0 eV": 1.71, "−0.3 to 0 eV": 1.12, "0 to 0.3 eV": 0.64, "0 to 1.5 eV": 0.55}, "shares_at_the_fermi_level_percent": {"Ni 3d": 63, "W 5d": 20, "Cu 3d": 5, "the rest": 13}, "states_at_the_fermi_level_per_eV_per_atom_of_its_element": {"W 5d": 0.99, "Ni 3d": 0.79, "Cu 3d": 0.24}}, "ground_state": {"method": "r²SCAN", "program": "our DFT code", "energy_above_hull_meV_per_atom": 91, "magnetic_order": "ferromagnetic", "kind_of_order_is_decided_in_this_method": false}, "notes_on_the_results": {"notes": ["Within 1.5 eV of the Fermi level the density of states, per eV and atom and averaged over about 0.1 eV, is highest (2.20) at −0.95 eV. Within 1.5 eV of the Fermi level it is lowest (0.30) at the upper end of that range.", "The remaining notes are on the crystal's structure and ground state.", "The magnetic order is undecided, since the lowest states are too close to rank with confidence. DFT often gives a metal weak moments that the real one lacks, so this one's may not be real."]}, "run_times": {"this_property": ["Our DFT code, r²SCAN single point with density of states (6 atoms, 900 k-points, 5,184-point k-mesh for the density of states, spin-polarised): 78 s on 16 vCPUs (AMD EPYC)."]}}